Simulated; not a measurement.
{"material": "amorphous Y₂O₃", "defect": "interstitial Cu", "method": "These results are calculated by density functional theory, in the hybrid HSE06 unless a key names another functional. The film is modelled by 6 periodic cells, with no surface, which were chosen from 12 for a low energy and a wide gap. First the learned potential PET-MAD-S 1.6 quenched them from the melt at about 600 K/ps, with springs to keep hot anions from pairing. r²SCAN then aged each by keeping whichever of over 100 local disturbances lowered it, and r²SCAN+rVV10 relaxed it to zero stress. Plain r²SCAN then relaxed its atoms once more. Each site is a random hollow of a cell. The film only relaxes about the defect, and isn't melted or annealed with it, so an impurity that was there during growth may be bonded otherwise. The search can move the defect by a bond or more, and to another place at each charge. Our plane-wave PAW DFT code relaxed each charge at fixed volume and spin, first in r²SCAN (500 eV) from distorted starts and from the neighbouring charges' structures, and then in HSE06 (450 eV) from the best of those, at the k-point (¼, ¼, ¼), with Γ too for the band edges. Spin–orbit coupling and zero-point motion are left out. Charged cells have Kumagai and Oba's correction, and vertical levels that of Gake et al., both in our own code, with the film's dielectric constants from perturbation theory in r²SCAN, at Γ in one to three of its cells.", "known_error": "In our tests, mostly on vacancies, H and main-group guests in oxides and nitrides, a site's thermodynamic level in HSE06 moved by 0.05 eV in VASP at the same structures (root mean square), by 0.2 in a cell four times as large, and by 0.2 with 60% more starts, which moved a mean of six sites by 0.1. Most hardly moved, and a few by 1 eV or more. Those starts moved HSE06's vertical levels by 0.4 eV, and formation energies in both HSE06 and r²SCAN by 0.2, apart from two sites in Si₃N₄. Where we compared them, HSE06's gaps of such cells lay from about 1.5 eV under measured ones (SiO₂ and AlN) to about 1 over (Nb₂O₅), so whether a level near an edge is in a real film's gap isn't settled.", "check_against_measurements": "In HSE06, eleven vertical levels in amorphous oxides were 0.9 eV from measured absorption, photoemission and detrapping energies (root mean square), which misses our bar of 0.6, though an absorption also has the attraction that these leave out. The error in a change was 1.2 eV, against 2.1 for predicting none. HSE06's thermodynamic levels in two silicate glasses failed against redox potentials in melts: under 80% of pairs were in order, and changes were worse than predicting none. A melt compensates each charge and these cells don't, and the errors follow the defect's charge, by about 1 eV for each unit.", "definitions": "A level is the Fermi level at which two relaxed charges are equal in energy, whatever barrier lies between them. A vertical level keeps the atoms of its first charge, and has no attraction between electron and hole. Each method's edges are its own highest filled and lowest empty levels of the same cell with nothing added. They can be tail states, and they and the film's own traps can lie on the miscoordinated atoms that a fast quench leaves. U is the level at which a charge gains an electron less that at which it loses one. It is given only at sites where every carrier is on or beside the defect, and the spin on the Cu changes in both steps with no bond between anions made or broken, so its mean needn't be the difference of the mean levels. A carrier counts as spread if under about half of it lies in a sphere of 15 atoms' volume. So small a cell can't hold a shallow, hydrogen-like state. A state with no unpaired electron is spin-restricted. Each method has its own state of each charge, which is the lowest that it found, except that one with a spread carrier has to be 0.7 eV lower to count, and one with a carrier trapped elsewhere 0.5 eV. Charges that weren't tried can be lower, as the film itself can trap further carriers. A bond is any contact within 0.45 Å of the covalent radii's sum that no third atom bridges at over 80°. Formation energies have the Fermi level at the method's own valence edge, and exchange atoms with fcc Cu. They leave out what the glass itself gained, where undoing the defect shows a gain. If the Cu held all the change, its formal valence would be the charge. An atom's spin or share is that in its Voronoi cell.", "charges_tried": ["+3", "+2", "+1", "0", "−1"], "site": "4 of 6", "place_angstrom": [0.99, 1.32, 10.05], "the_host_cells_atoms_by_number_of_bonds_in_r2scan": {"O": {"3": 7, "4": 48, "5": 8}, "Y": {"5": 6, "6": 29, "7": 7}}, "structure_before_relaxing_made_from_the_r2scan_host": {"lattice_angstrom": [[11.594, -0.158, -0.03], [-0.158, 11.712, -0.091], [-0.03, -0.091, 11.628]], "positions_angstrom": {"O1": [4.39, 6.68, 3.9], "O2": [10.88, 5.79, 2.07], "O3": [1.93, 5.05, 7.48], "O4": [9.68, 0.1, 11.37], "O5": [0.72, 8.98, 9.62], "O6": [5.37, 1.79, 9.56], "O7": [0.29, 10.9, 3.52], "O8": [0.18, 8.76, 1.19], "O9": [7.73, 2.77, 11.01], "O10": [10.01, 2.57, 5.03], "O11": [1.14, 5.57, 4.32], "O12": [6.66, 1.87, 1.87], "O13": [0.48, 2.6, 2.66], "O14": [7.68, 0.02, 6.76], "O15": [8.54, 6.79, 9.41], "O16": [3.58, 3.66, 2.06], "O17": [2.38, 5.71, 10.26], "O18": [1.54, 11.53, 9.18], "O19": [6.56, 8.72, 9.88], "O20": [8.72, 8.84, 0.97], "O21": [1.76, 1.7, 5.58], "O22": [1.97, 10.77, 6.44], "O23": [4.76, 10.24, 6.23], "O24": [10.82, 11.15, 5.95], "O25": [6.28, 10.77, 0.53], "O26": [9.21, 3.2, 2.23], "O27": [9.63, 9.56, 9.36], "O28": [0.84, 0.33, 0.73], "O29": [6.23, 0.5, 4.26], "O30": [7.48, 0.05, 9.66], "O31": [5.68, 4.64, 11.5], "O32": [7.42, 6.74, 3.65], "O33": [5.56, 7.8, 0.81], "O34": [5.82, 6.02, 9.13], "O35": [4.19, 10.88, 9.27], "O36": [10.77, 8.25, 3.87], "O37": [3.43, 8.11, 9.63], "O38": [5.31, 9.52, 3.33], "O39": [3.22, 0.29, 3.03], "O40": [2.27, 8.83, 3.68], "O41": [8.28, 9.53, 3.79], "O42": [7.39, 3.72, 4.83], "O43": [11.19, 6.35, 10.61], "O44": [7.76, 6.03, 6.47], "O45": [10.81, 8.04, 6.69], "O46": [4.17, 4.03, 8.59], "O47": [10.67, 3.0, 10.52], "O48": [2.32, 2.97, 11.19], "O49": [10.62, 0.36, 8.65], "O50": [9.75, 0.49, 2.88], "O51": [7.94, 8.93, 6.53], "O52": [10.19, 5.5, 5.2], "O53": [8.29, 3.45, 8.44], "O54": [8.42, 5.64, 0.22], "O55": [2.51, 6.45, 1.53], "O56": [10.79, 5.18, 8.13], "O57": [5.07, 7.06, 6.66], "O58": [4.27, 4.22, 5.29], "O59": [1.73, 2.42, 8.47], "O60": [4.15, 0.89, 0.37], "O61": [2.11, 7.94, 6.68], "O62": [3.02, 9.3, 0.65], "O63": [4.23, 1.31, 7.05], "Y64": [3.68, 6.21, 8.37], "Y65": [5.33, 0.02, 2.38], "Y66": [9.11, 1.6, 9.6], "Y67": [3.55, 0.23, 5.35], "Y68": [3.92, 8.02, 2.21], "Y69": [0.77, 7.26, 2.89], "Y70": [1.0, 4.16, 9.49], "Y71": [9.22, 10.59, 7.34], "Y72": [4.72, 9.48, 10.86], "Y73": [3.13, 3.23, 6.86], "Y74": [3.54, 4.79, 0.21], "Y75": [6.14, 3.82, 9.36], "Y76": [6.92, 7.51, 7.88], "Y77": [3.85, 8.34, 5.41], "Y78": [7.03, 8.42, 2.4], "Y79": [6.1, 5.54, 5.08], "Y80": [0.47, 6.19, 6.41], "Y81": [2.49, 9.68, 8.36], "Y82": [11.37, 10.82, 10.29], "Y83": [10.52, 1.73, 1.11], "Y84": [9.99, 10.01, 2.58], "Y85": [6.73, 6.69, 10.93], "Y86": [9.45, 4.77, 9.9], "Y87": [1.67, 7.62, 11.09], "Y88": [0.85, 0.73, 7.45], "Y89": [3.23, 1.34, 9.87], "Y90": [10.04, 7.06, 0.66], "Y91": [11.47, 1.03, 4.34], "Y92": [8.06, 10.09, 10.83], "Y93": [10.78, 4.19, 3.5], "Y94": [8.01, 1.88, 3.8], "Y95": [0.48, 9.55, 5.36], "Y96": [1.67, 10.49, 1.93], "Y97": [2.44, 1.93, 1.51], "Y98": [6.29, 1.05, 11.37], "Y99": [8.94, 4.13, 6.38], "Y100": [6.71, 10.37, 5.14], "Y101": [7.39, 3.91, 1.21], "Y102": [3.11, 4.91, 3.69], "Y103": [10.52, 7.62, 8.84], "Y104": [9.03, 7.47, 5.1], "Y105": [5.82, 0.15, 8.03], "Cu106": [0.99, 1.32, 10.05]}}, "gap_in_hse06_ev": 5.15, "gap_in_r2scan_ev": 4.18, "levels": [{"charges": "+3/+2", "above_valence_edge_in_hse06_ev": 0.53, "below_conduction_edge_in_hse06_ev": 4.62, "above_valence_edge_in_r2scan_ev": 0.16}, {"charges": "+2/+1", "above_valence_edge_in_hse06_ev": 1.39, "below_conduction_edge_in_hse06_ev": 3.76, "above_valence_edge_in_r2scan_ev": 0.68}, {"charges": "+1/0", "above_valence_edge_in_hse06_ev": 4.25, "below_conduction_edge_in_hse06_ev": 0.9, "above_valence_edge_in_r2scan_ev": 3.63}, {"charges": "0/−1", "above_valence_edge_in_hse06_ev": 3.91, "below_conduction_edge_in_hse06_ev": 1.24, "above_valence_edge_in_r2scan_ev": 3.11}, {"charges": "+1/−1", "above_valence_edge_in_hse06_ev": 4.08, "below_conduction_edge_in_hse06_ev": 1.07, "above_valence_edge_in_r2scan_ev": 3.37}], "vertical_levels": [{"from_charge": "+3", "to_charge": "+2", "above_valence_edge_in_hse06_ev": 1.83, "below_conduction_edge_in_hse06_ev": 3.32}, {"from_charge": "+2", "to_charge": "+1", "above_valence_edge_in_hse06_ev": 2.86, "below_conduction_edge_in_hse06_ev": 2.29}, {"from_charge": "+1", "to_charge": "+2", "above_valence_edge_in_hse06_ev": 0.02, "below_conduction_edge_in_hse06_ev": 5.14}, {"from_charge": "0", "to_charge": "+1", "above_valence_edge_in_hse06_ev": 2.55, "below_conduction_edge_in_hse06_ev": 2.6}, {"from_charge": "0", "to_charge": "−1", "above_valence_edge_in_hse06_ev": 4.97, "below_conduction_edge_in_hse06_ev": 0.18}, {"from_charge": "−1", "to_charge": "0", "above_valence_edge_in_hse06_ev": 2.79, "below_conduction_edge_in_hse06_ev": 2.36}], "u_by_charge_in_hse06_ev": {"+2": 0.86, "+1": 2.85, "0": -0.34}, "states_in_hse06": [{"charge": "+3", "unpaired_electrons": 0, "carriers": "on or beside the defect", "lowest_of_the_charges_tried_at_fermi_levels": "below 0.53 eV", "formation_energy_in_r2scan_ev": -1.84, "correction_included_in_hse06_ev": 1.02, "bonds_of_the_added_Cu": "O at 1.78, O at 1.83, O at 1.90, O at 1.92, Y at 3.29 Å", "other_minima": [{"uncorrected_energy_over_this_in_hse06_ev": 0.14, "unpaired_electrons": 0}, {"uncorrected_energy_over_this_in_hse06_ev": 0.2, "unpaired_electrons": 2}], "unpaired_electrons_tried_in_either_method": [0, 2], "starts": {"HSE06": 3, "r²SCAN": 31}, "largest_force_ev_per_angstrom": 0.048, "relaxed_positions_of_atoms_that_moved_over_0.15_angstrom": {"O1": [4.44, 6.86, 3.87], "O3": [2.06, 4.96, 7.43], "O4": [9.83, -0.83, 12.3], "O5": [0.73, 8.81, 9.57], "O7": [-0.02, 10.96, 3.46], "O9": [8.42, 1.99, 11.55], "O10": [10.17, 2.71, 5.32], "O12": [6.5, 1.99, 2.14], "O13": [0.15, 2.38, 2.69], "O14": [7.64, 0.07, 6.4], "O16": [3.38, 3.93, 1.72], "O17": [2.64, 5.56, 10.24], "O18": [1.56, 11.37, 9.24], "O20": [8.21, 8.34, 0.91], "O24": [10.79, 11.23, 6.28], "O25": [6.16, 11.12, 0.23], "O26": [9.01, 3.1, 2.7], "O28": [0.92, 0.54, 0.36], "O29": [5.81, 0.36, 4.27], "O30": [7.85, -0.11, 9.21], "O31": [5.9, 3.98, 11.44], "O32": [7.02, 5.66, 3.19], "O33": [5.3, 7.18, 0.83], "O34": [5.68, 6.05, 9.42], "O38": [5.4, 9.51, 3.03], "O39": [3.06, 0.3, 2.93], "O40": [2.15, 8.96, 3.65], "O41": [8.06, 8.87, 3.85], "O42": [7.27, 3.47, 5.49], "O46": [4.84, 4.41, 7.46], "O47": [10.92, 2.99, 10.03], "O48": [1.66, 2.8, 11.19], "O49": [10.87, 0.51, 9.49], "O50": [9.21, 0.28, 3.36], "O53": [8.29, 3.54, 8.65], "O54": [8.52, 5.45, 0.17], "O55": [2.45, 6.66, 1.5], "O58": [4.12, 3.98, 4.84], "O59": [2.05, 2.38, 8.52], "O60": [4.04, 1.18, 0.39], "O61": [2.27, 7.75, 6.84], "O62": [3.02, 9.54, 0.64], "O63": [4.3, 1.27, 6.89], "Y64": [3.72, 6.29, 8.25], "Y65": [5.19, 0.02, 2.25], "Y68": [3.8, 8.24, 2.19], "Y70": [1.16, 4.25, 9.31], "Y71": [8.98, 10.66, 7.48], "Y73": [3.22, 3.17, 6.64], "Y74": [4.07, 5.27, 0.22], "Y75": [6.12, 3.91, 9.05], "Y78": [6.78, 7.7, 2.58], "Y79": [5.92, 5.17, 5.38], "Y82": [11.39, 10.41, 10.52], "Y83": [9.85, 1.4, 1.56], "Y84": [9.65, 9.93, 2.62], "Y85": [6.96, 6.8, 10.99], "Y86": [9.61, 4.83, 9.92], "Y88": [0.98, 0.68, 7.56], "Y89": [3.3, 1.1, 9.92], "Y91": [11.31, 1.04, 4.56], "Y94": [7.6, 1.77, 4.23], "Y95": [0.36, 9.68, 5.31], "Y96": [1.49, 10.57, 1.95], "Y97": [2.29, 2.1, 1.56], "Y98": [6.16, 1.63, 11.59], "Y99": [9.04, 4.2, 6.51], "Y100": [6.66, 10.26, 4.96], "Y101": [7.44, 4.12, 1.68], "Y102": [3.13, 5.13, 3.45], "Y104": [9.16, 7.47, 5.29], "Y105": [5.86, 0.18, 7.88], "Cu106": [0.31, 1.75, 10.69]}}, {"charge": "+2", "unpaired_electrons": 1, "carriers": "on or beside the defect", "lowest_of_the_charges_tried_at_fermi_levels": "above 0.53 eV and below 1.39 eV", "formation_energy_in_r2scan_ev": -1.68, "correction_included_in_hse06_ev": 0.55, "bonds_of_the_added_Cu": "O at 1.85, O at 1.87, O at 1.89, Y at 3.14 Å", "atoms_with_most_spin": [{"atom": "Cu106", "spin": 0.63}, {"atom": "O48", "spin": 0.21, "from_the_added_atom_angstrom": 1.9, "bonds": "Cu at 1.87, Y at 2.26, Y at 2.37, Y at 2.41 Å"}], "unpaired_electrons_tried_in_either_method": [1], "starts": {"HSE06": 2, "r²SCAN": 24}, "largest_force_ev_per_angstrom": 0.024, "relaxed_positions_of_atoms_that_moved_over_0.15_angstrom": {"O1": [4.48, 6.88, 3.89], "O3": [2.08, 4.97, 7.45], "O4": [9.85, -0.77, 12.23], "O7": [0.0, 10.96, 3.4], "O9": [8.44, 2.0, 11.55], "O10": [10.18, 2.69, 5.32], "O12": [6.53, 1.97, 2.12], "O13": [0.14, 2.4, 2.65], "O14": [7.67, 0.12, 6.4], "O16": [3.48, 3.92, 1.79], "O17": [2.62, 5.61, 10.23], "O20": [8.23, 8.36, 0.93], "O24": [10.81, 11.19, 6.12], "O25": [6.19, 11.09, 0.25], "O26": [8.99, 3.12, 2.73], "O28": [0.99, 0.49, 0.44], "O29": [5.86, 0.36, 4.28], "O30": [7.81, -0.06, 9.25], "O31": [5.9, 3.97, 11.43], "O32": [7.03, 5.65, 3.21], "O33": [5.31, 7.13, 0.86], "O34": [5.68, 6.05, 9.44], "O38": [5.42, 9.5, 3.04], "O39": [3.11, 0.28, 2.92], "O41": [8.08, 8.87, 3.86], "O42": [7.29, 3.47, 5.53], "O45": [10.96, 7.99, 6.65], "O46": [4.85, 4.42, 7.48], "O47": [10.93, 3.01, 10.2], "O48": [2.03, 2.8, 11.11], "O49": [10.71, 0.36, 8.94], "O50": [9.2, 0.26, 3.35], "O51": [8.01, 9.0, 6.68], "O53": [8.33, 3.53, 8.67], "O54": [8.51, 5.46, 0.2], "O55": [2.47, 6.64, 1.51], "O58": [4.16, 4.01, 4.85], "O59": [2.04, 2.38, 8.44], "O60": [4.11, 1.11, 0.4], "O61": [2.3, 7.74, 6.87], "O62": [3.02, 9.5, 0.61], "O63": [4.34, 1.29, 6.86], "Y64": [3.73, 6.31, 8.26], "Y68": [3.81, 8.24, 2.2], "Y70": [1.19, 4.2, 9.33], "Y71": [9.06, 10.76, 7.5], "Y72": [4.7, 9.59, 10.74], "Y73": [3.23, 3.17, 6.63], "Y74": [4.04, 5.23, 0.21], "Y75": [6.14, 3.92, 9.05], "Y78": [6.78, 7.69, 2.6], "Y79": [5.95, 5.19, 5.4], "Y82": [11.35, 10.56, 10.36], "Y83": [9.8, 1.42, 1.58], "Y84": [9.67, 9.92, 2.59], "Y85": [6.95, 6.79, 11.0], "Y86": [9.63, 4.82, 9.97], "Y89": [3.28, 1.17, 9.92], "Y91": [11.35, 1.03, 4.51], "Y94": [7.64, 1.77, 4.28], "Y95": [0.39, 9.68, 5.27], "Y96": [1.48, 10.6, 1.87], "Y97": [2.44, 2.08, 1.56], "Y98": [6.2, 1.59, 11.54], "Y99": [9.08, 4.2, 6.53], "Y100": [6.71, 10.27, 4.99], "Y101": [7.41, 4.11, 1.69], "Y102": [3.16, 5.16, 3.47], "Y104": [9.18, 7.49, 5.31], "Y105": [5.87, 0.2, 7.89], "Cu106": [0.39, 1.89, 11.05]}}, {"charge": "+1", "unpaired_electrons": 0, "carriers": "on or beside the defect", "lowest_of_the_charges_tried_at_fermi_levels": "above 1.39 eV and below 4.08 eV", "formation_energy_in_r2scan_ev": -1.0, "correction_included_in_hse06_ev": 0.22, "bonds_of_the_added_Cu": "O at 1.87, O at 1.94, O at 2.24, Y at 2.94 Å", "unpaired_electrons_tried_in_either_method": [0, 2], "starts": {"HSE06": 1, "r²SCAN": 21}, "largest_force_ev_per_angstrom": 0.015, "relaxed_positions_of_atoms_that_moved_over_0.15_angstrom": {"O3": [2.04, 4.96, 7.43], "O4": [9.85, -0.67, 12.2], "O7": [0.02, 10.95, 3.4], "O9": [8.36, 2.24, 11.58], "O10": [10.11, 2.68, 5.3], "O12": [6.56, 1.9, 2.05], "O13": [0.12, 2.42, 2.66], "O14": [7.63, 0.09, 6.63], "O16": [3.45, 3.75, 2.0], "O17": [2.52, 5.67, 10.16], "O20": [8.37, 8.5, 1.04], "O25": [6.22, 10.95, 0.4], "O26": [8.95, 3.18, 2.71], "O28": [1.1, 0.47, 0.44], "O29": [5.92, 0.4, 4.33], "O30": [7.67, 0.1, 9.61], "O31": [5.79, 4.34, 11.41], "O32": [6.99, 5.73, 3.09], "O33": [5.43, 7.69, 0.8], "O34": [5.73, 6.12, 9.26], "O41": [8.09, 8.99, 3.89], "O42": [7.27, 3.53, 5.45], "O46": [4.8, 4.4, 7.55], "O47": [10.92, 3.07, 10.26], "O49": [10.66, 0.37, 8.83], "O50": [9.25, 0.34, 3.34], "O51": [8.04, 9.0, 6.69], "O53": [8.3, 3.52, 8.67], "O58": [4.16, 4.03, 4.92], "O59": [2.0, 2.38, 8.47], "O60": [4.18, 1.05, 0.47], "O61": [2.31, 7.77, 6.83], "O63": [4.32, 1.29, 6.92], "Y64": [3.7, 6.32, 8.22], "Y68": [3.81, 8.17, 2.2], "Y70": [1.16, 4.19, 9.33], "Y71": [9.11, 10.76, 7.5], "Y73": [3.22, 3.18, 6.68], "Y75": [6.11, 3.94, 9.1], "Y78": [6.82, 7.82, 2.58], "Y79": [5.94, 5.26, 5.33], "Y82": [11.36, 10.68, 10.34], "Y83": [9.81, 1.51, 1.53], "Y84": [9.67, 9.96, 2.58], "Y86": [9.61, 4.86, 9.96], "Y89": [3.23, 1.18, 10.03], "Y91": [11.31, 1.03, 4.49], "Y94": [7.67, 1.85, 4.18], "Y95": [0.4, 9.66, 5.27], "Y96": [1.49, 10.54, 1.88], "Y98": [6.32, 1.28, 11.44], "Y99": [9.02, 4.21, 6.53], "Y101": [7.35, 4.1, 1.57], "Y102": [3.11, 5.12, 3.54], "Y104": [9.18, 7.52, 5.32], "Cu106": [0.34, 1.95, 11.21]}}, {"charge": "0", "unpaired_electrons": 1, "carriers": "on or beside the defect", "formation_energy_in_r2scan_ev": 2.63, "bonds_of_the_added_Cu": "O at 1.93, O at 2.03, Y at 2.88, Y at 3.12 Å", "atoms_with_most_spin": [{"atom": "Cu106", "spin": 0.39}, {"atom": "Y83", "spin": 0.14, "from_the_added_atom_angstrom": 2.9, "bonds": "O at 2.21, O at 2.26, O at 2.27, O at 2.32, O at 2.38, Cu at 2.88 Å"}], "unpaired_electrons_tried_in_either_method": [1], "starts": {"HSE06": 1, "r²SCAN": 23}, "largest_force_ev_per_angstrom": 0.022, "relaxed_positions_of_atoms_that_moved_over_0.15_angstrom": {"O3": [2.03, 5.04, 7.34], "O4": [9.87, -0.66, 12.18], "O6": [5.3, 1.94, 9.54], "O7": [0.1, 10.93, 3.4], "O8": [0.21, 8.62, 1.14], "O9": [8.3, 2.31, 11.51], "O10": [10.04, 2.64, 5.21], "O13": [0.17, 2.4, 2.64], "O15": [8.6, 6.92, 9.46], "O16": [3.41, 3.62, 2.01], "O17": [2.55, 5.66, 10.14], "O20": [8.47, 8.52, 0.98], "O26": [8.97, 3.22, 2.59], "O28": [1.35, 0.11, 0.48], "O29": [6.01, 0.45, 4.3], "O30": [7.61, 0.13, 9.7], "O31": [5.73, 4.38, 11.41], "O32": [7.37, 6.53, 3.85], "O33": [5.52, 7.65, 0.87], "O34": [5.76, 6.15, 9.26], "O41": [8.17, 9.35, 3.82], "O42": [7.3, 3.63, 5.27], "O44": [7.8, 6.07, 6.64], "O46": [4.78, 4.45, 7.57], "O47": [10.83, 3.23, 9.86], "O50": [9.38, 0.42, 3.27], "O53": [8.23, 3.55, 8.61], "O54": [8.48, 5.49, 0.12], "O56": [10.88, 5.38, 8.02], "O57": [5.16, 7.22, 6.66], "O58": [4.25, 4.01, 4.93], "O59": [2.0, 2.45, 8.44], "O60": [4.21, 1.01, 0.43], "O61": [2.3, 7.84, 6.81], "O63": [4.34, 1.32, 6.91], "Y64": [3.71, 6.37, 8.21], "Y66": [9.19, 1.75, 9.57], "Y70": [1.11, 4.3, 9.19], "Y71": [9.17, 10.72, 7.42], "Y73": [3.25, 3.21, 6.67], "Y75": [6.07, 3.96, 9.11], "Y78": [6.93, 8.13, 2.57], "Y79": [5.97, 5.41, 5.36], "Y83": [9.91, 1.52, 1.42], "Y84": [9.78, 10.02, 2.52], "Y86": [9.55, 4.96, 9.79], "Y89": [3.18, 1.19, 10.04], "Y91": [11.32, 1.01, 4.44], "Y94": [7.76, 1.91, 4.08], "Y95": [0.39, 9.64, 5.26], "Y97": [2.28, 1.85, 1.59], "Y103": [10.58, 7.75, 8.79], "Cu106": [0.26, 2.31, 11.12]}}, {"charge": "−1", "unpaired_electrons": 0, "carriers": "on or beside the defect", "lowest_of_the_charges_tried_at_fermi_levels": "above 4.08 eV", "formation_energy_in_r2scan_ev": 5.74, "correction_included_in_hse06_ev": -0.08, "bonds_of_the_added_Cu": "O at 2.01, O at 2.15, Y at 2.80, Y at 2.86, Y at 3.03 Å", "unpaired_electrons_tried_in_either_method": [0], "starts": {"HSE06": 1, "r²SCAN": 25}, "largest_force_ev_per_angstrom": 0.036, "relaxed_positions_of_atoms_that_moved_over_0.15_angstrom": {"O3": [2.05, 5.03, 7.33], "O4": [9.86, -0.7, 12.22], "O6": [5.3, 1.94, 9.48], "O7": [0.1, 10.92, 3.39], "O8": [0.25, 8.56, 1.15], "O9": [8.28, 2.31, 11.5], "O10": [10.03, 2.63, 5.23], "O13": [0.14, 2.39, 2.69], "O15": [8.6, 6.93, 9.44], "O16": [3.29, 3.54, 1.97], "O17": [2.58, 5.68, 10.15], "O20": [8.47, 8.5, 0.97], "O25": [6.21, 10.89, 0.45], "O26": [8.95, 3.21, 2.6], "O28": [1.49, -0.07, 0.44], "O29": [5.99, 0.42, 4.26], "O30": [7.61, 0.13, 9.68], "O31": [5.73, 4.35, 11.4], "O32": [7.38, 6.49, 3.84], "O33": [5.54, 7.6, 0.89], "O34": [5.76, 6.15, 9.26], "O38": [5.26, 9.29, 3.48], "O41": [8.17, 9.32, 3.83], "O42": [7.29, 3.6, 5.29], "O44": [7.79, 6.06, 6.64], "O46": [4.81, 4.47, 7.51], "O47": [10.85, 3.26, 9.6], "O48": [2.15, 2.98, 11.09], "O50": [9.36, 0.39, 3.3], "O53": [8.21, 3.58, 8.62], "O54": [8.49, 5.49, 0.11], "O56": [10.88, 5.5, 8.01], "O57": [5.16, 7.21, 6.66], "O58": [4.27, 3.93, 4.88], "O59": [2.06, 2.42, 8.4], "O60": [4.21, 1.07, 0.38], "O61": [2.3, 7.84, 6.81], "O63": [4.37, 1.32, 6.85], "Y64": [3.71, 6.38, 8.2], "Y65": [5.21, 0.18, 2.26], "Y66": [9.24, 1.77, 9.58], "Y70": [1.18, 4.25, 9.2], "Y71": [9.16, 10.73, 7.42], "Y73": [3.27, 3.19, 6.64], "Y75": [6.07, 3.97, 9.09], "Y78": [6.95, 8.09, 2.58], "Y79": [5.94, 5.38, 5.37], "Y83": [9.88, 1.51, 1.41], "Y84": [9.78, 10.01, 2.54], "Y86": [9.58, 4.98, 9.76], "Y89": [3.17, 1.18, 10.02], "Y91": [11.29, 0.99, 4.45], "Y94": [7.75, 1.9, 4.09], "Y95": [0.39, 9.62, 5.26], "Y96": [1.65, 10.33, 1.95], "Y97": [2.07, 1.84, 1.47], "Y102": [3.05, 4.89, 3.55], "Y103": [10.59, 7.77, 8.79], "Cu106": [0.1, 2.32, 11.09]}}]}